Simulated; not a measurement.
{"formula": "Ta2NiRuSn2", "space_group": "I-42d", "property": "lattice thermal conductivity", "of": {"temperature_K": 600}, "method": {"name": "the phonons' Boltzmann equation with three-phonon, four-phonon and isotope scattering, and wave-like tunnelling between branches, on forces from r²SCAN", "program": "The DFT code, phono3py 4.13 and FourPhonon 1.3, with our own scripts for the force constants", "known_error": "In our test of r²SCAN near 300 K on 44 crystals that are bonded in three dimensions, it lay typically 13% above single crystals' measured values and 50% above polycrystals', and one in ten was off by a factor of 2."}, "notes": ["The crystal is taken as perfectly ordered, and any mixing of its elements on one kind of site, as in a solid solution, would usually lower the conductivity, and greatly if their masses differ widely.", "The conductivity is a mean over directions, for the perfect lattice as it is at 0 K, whether or not that survives to this temperature.", "The force constants were fitted to the forces in 118 randomly displaced supercells, with Born charges found by perturbation theory with r²SCAN.", "The strongest bonds set the cubic forces' share, which says little of a loosely held atom.", "The carriers' medians are weighted by the heat that each mode carries, and that of the free path needn't be the product of the other two. These medians follow whichever modes still carry the heat, so more scattering can raise them.", "Branches are counted from the lowest at each wavevector.", "The phonons' mesh has 810 wavevectors, and a listed mode's share of the heat is that of all its equivalent wavevectors together. The modes nearest Γ also stand for the longer waves that the mesh misses, so their shares, and those of the lowest frequencies, depend on the mesh.", "Tunnelling between branches is in the conductivity, and is left out of the shares of the heat and of the medians.", "Wavevectors q are in the reciprocal axes of the conventional cell.", "The values leave out spin–orbit coupling.", "The remaining notes are on the crystal's structure and ground state.", "In an intermetallic compound, boride, carbide or silicide of a transition metal, the gap in r²SCAN can be too wide as well as too narrow."], "structure": {"cell": {"a": 6.077, "c": 12.111}, "sites": [["Ta", "8d", 0.2524, 0.25, 0.125], ["Ni", "4a", 0, 0, 0], ["Ru", "4b", 0, 0, 0.5], ["Sn", "8d", 0.7621, 0.25, 0.125]], "relaxed_in": "r²SCAN", "starting_structure": "a calculated one from the Open Quantum Materials Database"}, "values": {"conductivity_W_per_m_K": 6.2, "conductivity_by_axis_W_per_m_K": {"a": 6.4, "b": 6.4, "c": 5.9}, "isotopically_pure_conductivity_W_per_m_K": 6.3, "conductivity_in_100_nm_grains_W_per_m_K": 4.1, "conductivity_by_axis_within_one_100_nm_grain_W_per_m_K": {"a": 4.2, "b": 4.2, "c": 3.8}, "frequency_below_which_heat_is_carried_in_100_nm_grains_cm-1": {"50%": 71, "90%": 149}, "percent_of_heat_by_the_lowest_three_branches_in_100_nm_grains": 65, "lattice_thermal_diffusivity_mm2_per_s": 2.8, "isochoric_heat_capacity_MJ_per_m3_K": 2.19, "heat_carriers": {"median_free_path_nm": 45, "median_speed_km_per_s": 2.6, "median_lifetime_ps": 14, "percent_of_heat_capacity_that_carries_half_the_heat": 1.2}, "frequency_below_which_heat_is_carried_cm-1": {"50%": 55, "90%": 127}, "percent_of_heat_by_frequency_cm-1": {"0 to 20": 6, "20 to 40": 22, "40 to 60": 26, "60 to 80": 16, "80 to 100": 12, "100 to 120": 6, "120 to 140": 3, "140 to 160": 4, "over 160": 5}, "percent_of_heat_by_branch": {"1": 23, "2": 24, "3": 29, "4": 4, "5": 2, "6": 1, "7 to 36": 17}, "modes_that_carry_the_most_heat": [{"branch": 3, "at": "q = (1/9, 0, 1/5)", "equivalent_wavevectors": 8, "frequency_cm-1": 40, "speed_km_per_s": 4.8, "lifetime_ps": 45, "percent_of_heat": 5.0}, {"branch": 3, "at": "q = (1/9, 0, 0)", "equivalent_wavevectors": 4, "frequency_cm-1": 30, "speed_km_per_s": 4.9, "lifetime_ps": 65, "percent_of_heat": 4.7}, {"branch": 3, "at": "q = (1/9, 1/9, 1/5)", "equivalent_wavevectors": 8, "frequency_cm-1": 50, "speed_km_per_s": 4.7, "lifetime_ps": 34, "percent_of_heat": 3.3}, {"branch": 3, "at": "q = (1/9, 1/9, 0)", "equivalent_wavevectors": 4, "frequency_cm-1": 43, "speed_km_per_s": 4.8, "lifetime_ps": 42, "percent_of_heat": 2.4}, {"branch": 3, "at": "q = (0, 0, 1/5)", "equivalent_wavevectors": 2, "frequency_cm-1": 27, "speed_km_per_s": 4.9, "lifetime_ps": 65, "percent_of_heat": 2.0}, {"branch": 1, "at": "q = (1/9, 0, 0)", "equivalent_wavevectors": 4, "frequency_cm-1": 16, "speed_km_per_s": 2.6, "lifetime_ps": 94, "percent_of_heat": 2.0}, {"branch": 2, "at": "q = (1/9, 0, 0)", "equivalent_wavevectors": 4, "frequency_cm-1": 17, "speed_km_per_s": 2.6, "lifetime_ps": 89, "percent_of_heat": 1.8}, {"branch": 2, "at": "q = (1/9, 0, 1/5)", "equivalent_wavevectors": 8, "frequency_cm-1": 22, "speed_km_per_s": 2.7, "lifetime_ps": 47, "percent_of_heat": 1.6}], "heat_capacity_weighted_anharmonic_linewidth_percent_of_frequency": 1.4, "cubic_forces_at_classical_thermal_displacements_percent_of_harmonic": 17, "four_phonon_percent_of_heat_carrying_phonons_scattering": 5, "tunnelling_percent_of_conductivity": 5}, "ground_state": {"method": "r²SCAN", "program": "dft", "energy_above_hull_meV_per_atom": 0, "magnetic_order": "none"}, "notes_on_the_results": {"notes": ["The conductivity would be 5% higher without four-phonon scattering, and unchanged in the relaxation-time approximation.", "Our own correction for the longest sound waves, which phono3py's mesh samples poorly, gives 11% of the conductivity.", "The grains' walls are taken to scatter every phonon. The conductivity in grains includes 0.31 W/(m K) of tunnelling, which was calculated again with the walls' scattering added to the modes' widths. The values by axis within one grain include tunnelling.", "Tunnelling isn't calculated again for the mean values without four-phonon scattering and with one isotope of each element, but is held at 0.31 W/(m K).", "By the fitted force constants, the lowest optical mode at Γ is 84 cm⁻¹, with 64% of its kinetic energy on Ta and 36% on Sn; and the lowest mode of the waves that double the cell, at the zone-boundary point q = (0, 0, 1), is 66 cm⁻¹, moving the atoms mostly perpendicular to c, with 48% of its kinetic energy on Ta, 35% on Sn and 11% on Ru. A mode can be low because its atoms are heavy, so these shares needn't show which atom is held most loosely.", "A separate calculation of its harmonic spectrum, by frozen waves, found no imaginary mode at its own wavevectors."]}, "run_times": {"this_property": ["Drawing of randomly displaced supercells: 2 s on 4 vCPUs (Intel Xeon).", "r²SCAN single point, 122 runs: from 22 s (36 atoms, 32 k-points) to 96 s (60 atoms, 60 k-points) on 16 vCPUs, summing to 92 min.", "r²SCAN DFPT permittivity and Born charges with their ground state (12 atoms, 200 k-points, further k-points of its own for the field's response): 42 s on 16 vCPUs (AMD EPYC).", "phono3py and FourPhonon, phonon Boltzmann transport with three-phonon scattering and randomly sampled four-phonon processes, after a fit of force constants to given forces (12 atoms, 810 three-phonon q-points): 3.8 min on 16 vCPUs (AMD EPYC).", "Together these used 26 vCPU-hours."]}}